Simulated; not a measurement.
{"formula": "ScZrSn", "space_group": "P4/nmm", "property": "Mössbauer parameters", "of": {"nucleus": "119Sn"}, "method": {"name": "r²SCAN", "program": "dft", "known_error": "In our tests its isomer shifts missed 27 measured ones by 0.12 mm/s on average, and its splittings were typically a quarter off, and too large for tin(II)."}, "notes": ["The parameters are for atoms at rest. Velocities are for the γ ray of 23.87 keV. The splitting has the sign of eQVzz, for the excited level's tabulated quadrupole moment Q of −132 mb (Stone, IAEA, INDC(NDS)-0833, 2021).", "The isomer shift is against CaSnO₃ or SnO₂, from the density at the nucleus by a straight line that is fitted to the measured shifts of 27 sites. How well it ranks similar crystals hasn't been tested.", "Spin–orbit coupling is left out, which can move the gradients at and beside Sn. In our tests it moved some heavy elements' by next to nothing, and Bi's in Bi₂Se₃ by over half."], "structure": {"origin_choice": 2, "cell": {"a": 4.254, "c": 7.888}, "sites": [["Sc", "2c", 0.25, 0.25, 0.336], ["Zr", "2a", 0.75, 0.25, 0], ["Sn", "2c", 0.25, 0.25, 0.7175]], "relaxed_in": "r²SCAN", "starting_structure": "a calculated one from the Alexandria database"}, "values": {"sites": {"Sn": {"isomer_shift_mm_per_s": 1.71, "quadrupole_splitting_mm_per_s": 0.31, "Vzz_1e21_V_per_m2": -3.72, "asymmetry": 0, "Vzz_axis": "along c (towards a neighbouring Sc)"}}}, "ground_state": {"method": "r²SCAN", "program": "dft", "energy_above_hull_meV_per_atom": 1, "magnetic_order": "none"}, "notes_on_the_results": {"notes": ["By Löwdin's projections, Sn's valence shell holds 1.41 s and 3.47 p electrons, of which the p orbital along the axis of Vzz holds 1.20 electrons, and the two across it 1.13 each on average. These counts move charge from anions to cations, so they compare only between sites with like neighbours, and to about 0.03 electron. In our tests an imbalance of under 0.2 electron followed the gradient poorly. In a few test crystals an s electron was worth about +3.6 mm/s of shift, and a p electron −0.4."]}, "run_times": {"this_property": ["r²SCAN single point with electric field gradients (6 atoms, 2,744 k-points): 11 s on 16 vCPUs (AMD EPYC).", "r²SCAN single point with electric field gradients (6 atoms, 1,280 k-points): 19 s on 4 vCPUs (AMD EPYC).", "r²SCAN single point (6 atoms, 640 k-points): 15 s on 4 vCPUs (AMD EPYC).", "Together these used 5.2 vCPU-minutes."]}}